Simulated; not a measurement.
{"formula": "FeRhGe2", "space_group": "Pmc2_1", "property": "orbital make-up of the electronic states", "method": {"name": "r²SCAN, with Löwdin's projections of the states", "program": "our DFT code", "known_error": "In our tests on 61 crystals, our DFT code and VASP agreed within 0.05 eV on a centre and 1 point on a share nine times in ten, but another choice of orbitals often changes a share by 10 to 60% of itself, and typically moves a centre by 0.1 eV, or by 0.3 for an early metal's d and 0.7 for a metal's p."}, "notes": ["Our DFT code projects the states on free atoms' orbitals, made orthogonal by Löwdin's method, and our own script averages over energy, so counts and shares are approximate.", "A shell's centre is the mean energy of the middle 80% of its filled states, over all its element's atoms, and its marks are the means around their 10% and 90% points. Its count includes its share of the bonds, so a formally empty shell has one too.", "Energies are from the Fermi level, and states are counted down to −12 eV, or −17 for Ge 4s and Ge 4p. A shell may have gaps between its marks, so its centre is a mean and needn't be a level. Weight in a distant band can pull a mark far out, and the centre too.", "Densities of states are of both spins, and are converged to about 5%, except beside narrow peaks and in dips. Those at the Fermi level are averaged over about 0.1 eV, so beside a steep edge they take in its tail.", "The rest of the states lies in shells that aren't named, such as most elements' outer s, or in no orbital, as between the atoms. Most metals' empty p shells aren't projected on, so their neighbours' counts and shares take in part of that weight.", "The remaining notes are on the crystal's structure and ground state.", "r²SCAN puts the magnetic metals Cr, Fe and Co too low in energy beside many of their compounds, so one that has been made can seem unstable, most of all where that element is among its competing phases.", "r²SCAN can give a metal moments that are too large, or that the real one lacks, and can choose the wrong order."], "structure": {"cell": {"a": 3.378, "b": 6.278, "c": 5.589}, "sites": [["Fe", "2a", 0, 0.0475, 0], ["Rh", "2b", 0.5, 0.4369, 0.0108], ["Ge", "2a", 0, 0.3234, 0.319], ["Ge", "2b", 0.5, 0.1801, 0.6881]], "relaxed_in": "r²SCAN", "starting_structure": "a calculated one from the Open Quantum Materials Database"}, "values": {"filled_shells": {"Fe 3d": {"electrons_per_atom": 6.7, "centre_eV": -2.94, "lower_mark_eV": -4.7, "upper_mark_eV": -0.9}, "Rh 4d": {"electrons_per_atom": 8.4, "centre_eV": -2.99, "lower_mark_eV": -5.5, "upper_mark_eV": -1.1}, "Ge 4s": {"electrons_per_atom": 1.4, "centre_eV": -9.11, "lower_mark_eV": -11.5, "upper_mark_eV": -4.0}, "Ge 4p": {"electrons_per_atom": 2.8, "centre_eV": -3.81, "lower_mark_eV": -7.6, "upper_mark_eV": -1.1}}, "states_at_the_fermi_level_per_eV_per_atom": 0.43, "mean_states_per_eV_per_atom_in_ranges_from_the_fermi_level": {"−1.5 to 0 eV": 0.6, "−0.3 to 0 eV": 0.33, "0 to 0.3 eV": 0.53, "0 to 1.5 eV": 0.56}, "shares_at_the_fermi_level_percent": {"Fe 3d": 48, "Rh 4d": 22, "Ge 4p": 21, "Ge 4s": 5, "the rest": 5}, "states_at_the_fermi_level_per_eV_per_atom_of_its_element": {"Fe 3d": 0.83, "Rh 4d": 0.38, "Ge 4s": 0.039, "Ge 4p": 0.18}}, "ground_state": {"method": "r²SCAN", "program": "our DFT code", "energy_above_hull_meV_per_atom": 70, "magnetic_order": "antiferromagnetic"}, "notes_on_the_results": {"notes": ["Within 1.5 eV of the Fermi level the density of states, per eV and atom and averaged over about 0.1 eV, is highest (0.99) at −1.45 eV. Within 1.5 eV of the Fermi level it is lowest (0.32) at −0.20 eV."]}, "run_times": {"this_property": ["Our DFT code, r²SCAN single point with density of states (16 atoms, 231 k-points, 1,368-point k-mesh for the density of states, spin-polarised): 2.2 min on 16 vCPUs (AMD EPYC)."]}}